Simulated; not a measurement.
{"formula": "Ti3WN4", "space_group": "Pm-3m", "property": "core-level shift in X-ray photoemission", "of": {"line": "W 4f", "reference": "tungsten, in space group 229"}, "method": {"name": "r²SCAN without spin–orbit coupling, with a core electron lifted to the Fermi level on one atom in a supercell of 64 atoms, and the valence electrons relaxed (ΔSCF). Our own script subtracts the reference crystal's result", "program": "VASP 6.6.1", "known_error": "In our tests on 43 lines of metals it missed the measured shifts by 0.3 eV on average, and Pd's and Pt's in intermetallics were about 0.6 too high."}, "notes": ["A positive shift is a higher binding energy than the reference's. The initial-state part is from the level's depth in the ground state, and the screening part is positive where the hole is screened less well than in the reference. Satellites, vibrations and surfaces are left out.", "The level's depth is from the crystal's own cell, and the screening part from two runs of the supercell with the same settings, with the hole and without. There the hole's atom is a species of its own, and the others may have softer PAW files.", "The reference was calculated at its measured structure."], "values": {"binding_energy_from_the_fermi_level_eV": 32.35, "binding_energy_shift_eV": 0.95, "initial_state_part_eV": 1.48, "screening_part_eV": -0.54, "counted_from": "the Fermi level", "reference_counted_from": "the Fermi level"}, "structure": {"cell": {"a": 4.253}, "sites": [["Ti", "3c", 0, 0.5, 0.5], ["W", "1a", 0, 0, 0], ["N", "1b", 0.5, 0.5, 0.5], ["N", "3d", 0.5, 0, 0]], "relaxed_in": "r²SCAN", "starting_structure": "an ordered model of a disordered alloy, made by putting other elements into a structure from the Materials Project or the Crystallography Open Database and relaxing it with the learned potential PET-OMat"}, "ground_state": {"method": "r²SCAN", "program": "our DFT code", "energy_above_hull_meV_per_atom": 138, "magnetic_order": "none"}, "run_times": {"this_property": ["VASP, r²SCAN ground state with its core levels, 2 runs: 26 s (1 atom, 24×24×24 k-mesh) and 85 s (8 atoms, 1,024 k-points) on 16 vCPUs (AMD EPYC).", "VASP, r²SCAN ΔSCF core-level binding energy from a ground state and a core-hole run, 2 runs: 5.2 min (27 atoms, 4×4×4 k-mesh) and 6.6 min (64 atoms, 54 k-points) on 16 vCPUs.", "Together these used 3.6 vCPU-hours.", "Its runs, timed or not, include those on its reference."]}}